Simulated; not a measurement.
{"formula": "Co4Ni", "space_group": "I4/m", "property": "optical response and colour of a metal", "method": {"name": "r²SCAN", "program": "dft", "known_error": "In our tests on 21 metals, its reflectance near 633 nm missed the measured one by 4 percentage points in the median, but by 19 to 28 in copper, TiN and AuAl₂, and in an earlier test by 38 in VN."}, "notes": ["The spectrum is that of independent particles, without local fields or spin–orbit coupling. The free electrons' damping isn't calculated, but taken as 0.1 eV. The transitions between bands are smeared by 0.1 eV, and their lifetimes, which would smooth peaks and dips, are left out.", "A reflectance is a flat surface's at normal incidence, and the colour is that of its mirror reflection in daylight. They and ε are means over polarisations. The film is free-standing and has that mean ε, and the sunlight is AM1.5G. The sphere is far smaller than the wavelength, and a value for a range is a mean over photon energy. The dip is the lowest clear local minimum from 390 to 750 nm, and its place is only rough.", "These are the figures of the magnetic order that is given, and can change much with that order. The plasma energy and colour can be far off if the moments are false.", "The lowest plasmon is taken as the first energy at which ε₁ rises through zero with an ε₂ under 2, or under 5 if that zero is sharp. The strongest peak of energy loss can lie far higher. Over 8 eV ε₁ often grazes zero, so the plasmon can be many eV wide, and another zero could have counted. Its energy hasn't been tested against measurement.", "The remaining notes are on the crystal's structure and ground state.", "r²SCAN puts the magnetic metals Cr, Fe and Co too low in energy beside many of their compounds, so one that has been made can seem unstable, most of all where that element is among its competing phases.", "r²SCAN can give a metal moments that are too large, or that the real one lacks, and can choose the wrong order."], "structure": {"cell": {"a": 5.51, "c": 3.525}, "sites": [["Co", "8h", 0.2011, 0.4001, 0], ["Ni", "2a", 0, 0, 0]], "relaxed_in": "r²SCAN", "starting_structure": "a calculated one from the Alexandria database"}, "values": {"unscreened_plasma_energy_of_free_electrons_eV": 7.09, "least_unscreened_plasma_energy_over_polarisations_eV": 7.03, "polarisation_of_plasmon_and_onset": "none, as they are those of the mean ε", "lowest_plasmon_eV": 12.02, "interband_onset_eV": null, "reflectance_percent": {"450 nm": 58, "550 nm": 61, "633 nm": 65, "650 nm": 66}, "permittivity_at_633_nm": {"ε1": -10, "ε2": 20}, "dip_in_reflectance": {"wavelength_nm": 480, "reflectance_percent": 57}, "interband_ε2": {"0.5 eV": 92, "0.75 eV": 45, "1 eV": 32, "1.25 eV": 25, "1.5 eV": 21, "2 eV": 19, "3 eV": 19, "5 eV": 3.9}, "plasmonic_quality_−ε1/ε2_at_633_nm": 0.53, "colour_CIELAB": {"L*": 82, "a*": 3, "b*": 2, "C*": 4}, "sunlight_absorbed_by_an_opaque_piece_percent": 28, "daylight_through_a_10_nm_film_percent": 22, "width_of_hyperbolic_range_eV": 0.0, "absorption_of_a_small_sphere_in_water_um2_per_um3": {"400 to 700 nm": 13, "700 to 1350 nm": 3.6}, "mean_interband_ε2_from_800_to_2500_nm": 38}, "ground_state": {"method": "r²SCAN", "program": "dft", "energy_above_hull_meV_per_atom": 27, "magnetic_order": "ferromagnetic"}, "notes_on_the_results": {"notes": ["The free electrons' plasma energy is 7.09 eV (7.0 across c and 7.2 along c). The mean ε₁ first rises through zero at 6.54 eV, but with an ε₂ of 4.2 that is too damped to count as a plasmon. With such a loss a zero counts only if its width is under a fifth of its energy, and this one's width is 4.18 eV. The lowest zero that is sharp, or has little loss, is the plasmon at 12.02 eV.", "Up to 8 eV, the mean ε₂ of the transitions between bands has a local peak of 6.1 at 7.1 eV. It is already over 1 at 0.3 eV, the lowest energy that is looked at, so no onset is given. A clear window, in which it stays under 1 just above the plasmon, is looked for only where the plasmon lies under 5 eV.", "The absorption of a small sphere of it in water has no strong, clear peak between 0.5 and 5 eV, but rises to 133 μm² per μm³ by 5 eV. The sphere's plasmon needs ε₁ near −3.5 and a small ε₂."]}, "run_times": {"this_property": ["r²SCAN single point with independent-particle optics (5 atoms, 2,048 k-points, 44 empty bands, spin-polarised): 42 min on 4 vCPUs (AMD EPYC)."]}}